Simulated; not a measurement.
{"formula": "Ta3Co3C", "space_group": "Fd-3m", "property": "Bader charges", "method": {"name": "r²SCAN, with Bader's analysis of the density", "program": "our DFT code", "known_error": "In our tests on over 100 crystals, our DFT code's and VASP's mean charges of an element differed by 0.01 e in the median, and by about 0.3 e at most, in perchlorates, where our DFT code's match a calculation with all the electrons."}, "notes": ["Sites are numbered by element in the order of the structure's list, and are given only where an element's atoms differ by 0.05 e or more.", "A Bader charge is not an oxidation state: in a salt it's usually smaller, and in an alloy it also counts how the atoms share the space.", "Our own script averages the atoms' charges, and gives any maximum of the density on a bond between two like atoms of a non-metal or metalloid to those atoms.", "Electrons between the atoms, as in an electride, count as an atom's unless the density has a maximum there.", "The values leave out spin–orbit coupling.", "The remaining notes are on the crystal's structure and ground state.", "r²SCAN puts the magnetic metals Cr, Fe and Co too low in energy beside many of their compounds, so one that has been made can seem unstable, most of all where that element is among its competing phases.", "r²SCAN can give a metal moments that are too large, or that the real one lacks, and can choose the wrong order."], "structure": {"origin_choice": 2, "cell": {"a": 11.317}, "sites": [["Ta", "48f", 0.4317, 0.125, 0.125], ["Co", "16c", 0, 0, 0], ["Co", "32e", 0.2025, 0.2025, 0.2025], ["C", "16d", 0.5, 0.5, 0.5]], "relaxed_in": "r²SCAN", "starting_structure": "a calculated one from the Materials Project"}, "values": {"mean_charges_e": {"Ta": 1.23, "Co": -0.53, "C": -2.12}, "charges_of_unlike_sites_e": {"Co1": -0.47, "Co2": -0.55}, "mean_basin_volumes_Å3": {"Ta": 13.8, "Co": 12.8, "C": 10.7}}, "ground_state": {"method": "r²SCAN", "program": "our DFT code", "energy_above_hull_meV_per_atom": 57, "magnetic_order": "ferromagnetic"}, "run_times": {"this_property": ["Our DFT code, r²SCAN single point with Bader charges (28 atoms, 6×6×6 k-mesh, spin-polarised): 55 s on 16 vCPUs (AMD EPYC)."]}}